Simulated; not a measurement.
{"reaction": "Mo(CO)5 → Mo(CO)4 + CO", "what": "Loss of CO from pentacarbonylmolybdenum as a neutral molecule, in the gas", "ligands": {"CO": "carbonyl"}, "about": "Each species is calculated as one uncharged molecule in vacuum, in its lowest form found, whatever its form in a real solid, liquid or vapour. Molecules are chosen to fill series, and some have never been made.", "series": ["Loss of CO from M(CO)5 as a neutral molecule, in the gas", "Loss of L from Mo(CO)4L as a neutral molecule, in the gas", "Loss of CO from Mo(CO)4Z (Z neutral) as a neutral molecule, in the gas", "Loss of CO from Mo(CO)ₙ as a neutral molecule, in the gas"], "method": {"program": "The DFT code, in Gaussian basis sets, with all electrons and scalar relativity (X2C).", "structures": "Shapes, conformers and spins were searched with the learned potential OrbMol-v2. The lowest few of each spin were then relaxed in PBE0-D3(BJ), which also gave the harmonic vibrations. That used x2c-TZVPPall on C and H, and the energies' basis on other atoms.", "energies": "Single points on those structures, each with a search for lower electronic states, in x2c-TZVPPall (quadruple zeta from K on) with added diffuse functions, and with no counterpoise correction. Open shells are unrestricted, and so is a singlet where that lowers it. Each species has the spin that is lowest in ωB97M-V, which is the main method. ωB97M(2) is a double hybrid. Its second-order term can fail badly for a partly filled d shell, above all in the first row.", "CCSD(T)": "On restricted Hartree–Fock orbitals, in x2c-TZVPPall, plus MP2's change on going to x2c-QZVPPall with added diffuse functions. Hf to Hg instead have cc-pwCVTZ-PP and cc-pwCVQZ-PP, with core potentials. The valence is correlated, with any shells just under it, and the rest is frozen. It isn't extrapolated to a complete basis.", "thermal_terms": "An ideal gas at 1 bar, of rigid rotors with PBE0-D3(BJ)'s unscaled harmonic vibrations. The entropy of modes under about 100 cm⁻¹ is damped by Grimme's formula. Only one conformer counts, so entropies and free energies of floppy molecules are rough. All the methods share these terms, and the spin–orbit shift.", "charges_and_bond_orders": "Intrinsic charges and spin populations come from the DFT code's own form of intrinsic atomic orbitals, and bond orders are Wiberg–Mayer indices in similar orbitals.", "spin_orbit_coupling": "Its shift is that of self-consistent two-component PBE0, in a triple-zeta basis with spin–orbit core potentials on heavy atoms. A light degenerate radical has its first-order lowering instead, and a free F, Cl or Br atom has its hydride's shift plus that lowering (an atom's from the DFT code's built-in PBE atom)."}, "check_against_measurements": "On 25 measured binding enthalpies of neutral ligands (mostly CO on transition metals, and amines and ethers on group 13), ωB97M-V is off by a mean of 13 kJ/mol (12%), and misses the marks that were set beforehand. Its changes between like molecules are 52% off, and 23 of the 27 clear ones have the right sign. The other methods' mean errors are PBE0-D3(BJ) 14% (a miss), r²SCAN-D4 17% (a miss), ωB97M(2) 27% (a miss), CCSD(T) 9.9% on 18. CCSD(T)'s leaves out 2 cases with a free Cu atom or opposed spins, withheld by a rule made after this check showed that such values can be far off.", "check_of_the_search": "Of 139 random reactions that were searched again, with 2.5 times the effort and other random starts, 0 of 263 species and 2 of 32 saddles came out over 4 kJ/mol lower. The largest fall in a barrier was 41 kJ/mol (13%). The reaction enthalpies moved by a mean of 0.1 kJ/mol (0.04%). That leaves out 1 whose repeat hadn't ended.", "products_less_reactants": {"enthalpy_at_298_K_kJ_per_mol": {"ωB97M-V": 146.6, "PBE0-D3(BJ)": 164.5, "r²SCAN-D4": 167.2, "ωB97M(2)": 157.4, "CCSD(T)": 149.6}, "agreement": "The 5 values agree on its sign. They span 21 kJ/mol, or 14% of ωB97M-V's.", "its_parts_kJ_per_mol": {"ωB97M-V electronic energy": 152.5, "spin–orbit shift": -0.1, "PBE0-D3(BJ) zero-point energy": -7.7, "heating to 298 K": 1.9}, "PBE0-D3(BJ)_entropy_at_298_K_J_per_mol_K": 156, "ωB97M-V_Gibbs_energy_at_1_bar_kJ_per_mol": {"298 K": 100, "500 K": 67, "700 K": 35}, "D3(BJ)_dispersion's_part_of_PBE0's_value_kJ_per_mol": 8.6}, "the_broken_bond_in_PBE0-D3(BJ)": {"ligand": "CO", "distances_Å": {"Mo–C": 2.046}, "bond_order": 0.82, "relaxed_force_constant_N_per_m": 198, "ligand's_intrinsic_charge_e": -0.05, "ligand's_Bader_charge_e": -0.24, "electronic_energy_to_part_the_unrelaxed_fragments_kJ_per_mol": 189, "their_relaxation_afterwards_kJ_per_mol": {"the rest": -17, "the ligand": -1}}, "ceilings_on_the_rate": {"method": "A rough ceiling, as no path was searched: the equilibrium constant, times the rate at which the two products would rejoin if every collision of hard spheres 5 Å across did so, and at most kT/h. A barrier to rejoining, a change of spin or the need to line up makes the real rate lower, perhaps by powers of ten. It's the forward rate alone, in the high-pressure limit, so a small molecule at a reactor's pressure can be far slower, and a surface far faster. The rates aren't checked against measurements, and an error of 10 kJ/mol changes one 8-fold at 300 °C. The methods share their entropies, whose error can be tenfold too, and isn't in the spread.", "200 °C": {"log10_of_the_rate_per_s": {"ωB97M-V": 2.0, "PBE0-D3(BJ)": 0.0, "r²SCAN-D4": -0.3, "ωB97M(2)": 0.8, "CCSD(T)": 1.6}, "spread_across_methods_in_powers_of_ten": 2.3, "in_ωB97M-V": {"set_by": "the products' parting", "ΔH_kJ_per_mol": 145, "log10_of_the_prefactor_of_exp(−ΔH/RT)_per_s": 18.0}}, "300 °C": {"log10_of_the_rate_per_s": {"ωB97M-V": 4.8, "PBE0-D3(BJ)": 3.2, "r²SCAN-D4": 2.9, "ωB97M(2)": 3.8, "CCSD(T)": 4.5}, "spread_across_methods_in_powers_of_ten": 1.9, "in_ωB97M-V": {"set_by": "the products' parting", "ΔH_kJ_per_mol": 144, "log10_of_the_prefactor_of_exp(−ΔH/RT)_per_s": 17.9}}, "400 °C": {"log10_of_the_rate_per_s": {"ωB97M-V": 6.8, "PBE0-D3(BJ)": 5.4, "r²SCAN-D4": 5.2, "ωB97M(2)": 5.9, "CCSD(T)": 6.5}, "spread_across_methods_in_powers_of_ten": 1.6, "in_ωB97M-V": {"set_by": "the products' parting", "ΔH_kJ_per_mol": 143, "log10_of_the_prefactor_of_exp(−ΔH/RT)_per_s": 17.9}}}, "species": [{"species": "Mo(CO)5", "name": "pentacarbonylmolybdenum", "formula": "C5MoO5", "spin": "singlet", "spins_tried": ["singlet", "triplet", "quintet"], "starts_relaxed": {"by the learned potential": 42, "by DFT, until clearly higher": 4}, "in_PBE0-D3(BJ)": {"bonds_to_the_centre": [{"ligand": "CO", "count": 4, "distances_Å": {"Mo–C": 2.046}, "bond_order": 0.82, "relaxed_force_constant_N_per_m": 198, "ligand's_intrinsic_charge_e": -0.05}, {"ligand": "CO", "count": 1, "distances_Å": {"Mo–C": 1.924}, "bond_order": 1.24, "relaxed_force_constant_N_per_m": 331, "ligand's_intrinsic_charge_e": -0.04}], "angles_degrees": {"C–Mo–C": [88, 90, 177]}, "centre's_charge_e": {"intrinsic": 0.24, "Bader": 1.26}, "dipole_moment_D": 2.69, "highest_filled_level_eV": -7.0, "orbital_gap_eV": 3.77, "zero_point_energy_kJ_per_mol": 109.0, "entropy_at_298_K_J_per_mol_K": 441, "strongest_harmonic_infrared_bands_[cm⁻¹,km/mol]": [[390, 134], [609, 67], [637, 66], [2043, 948], [2081, 4539]], "atoms_Å": "Mo 0.000 0.000 0.000; C 1.717 0.763 -0.808; O 2.634 1.202 -1.319; C -0.893 0.400 -1.657; O -1.426 0.639 -2.645; C -1.771 -0.740 0.709; O -2.786 -1.134 1.038; C -0.516 1.865 0.662; O -0.837 2.914 0.965; C 0.463 -1.842 -0.761; O 0.684 -2.846 -1.246"}}, {"species": "Mo(CO)4", "name": "tetracarbonylmolybdenum", "formula": "C4MoO4", "spin": "singlet", "spins_tried": ["singlet", "triplet", "quintet"], "starts_relaxed": {"by the learned potential": 42, "by DFT, until clearly higher": 6}, "in_PBE0-D3(BJ)": {"bonds_to_the_centre": [{"ligand": "CO", "count": 2, "distances_Å": {"Mo–C": 1.911}, "bond_order": 1.3, "relaxed_force_constant_N_per_m": 342, "ligand's_intrinsic_charge_e": -0.05}, {"ligand": "CO", "count": 2, "distances_Å": {"Mo–C": 2.038}, "bond_order": 0.85, "relaxed_force_constant_N_per_m": 198, "ligand's_intrinsic_charge_e": -0.07}], "angles_degrees": {"C–Mo–C": [86, 87, 173]}, "centre's_charge_e": {"intrinsic": 0.25, "Bader": 1.18}, "dipole_moment_D": 4.45, "highest_filled_level_eV": -6.75, "orbital_gap_eV": 3.9, "zero_point_energy_kJ_per_mol": 87.9, "entropy_at_298_K_J_per_mol_K": 400, "strongest_harmonic_infrared_bands_[cm⁻¹,km/mol]": [[391, 79], [2010, 1259], [2045, 637], [2064, 2414], [2163, 51]], "atoms_Å": "Mo 0.000 0.000 0.000; C 0.485 1.408 -1.197; O 0.784 2.239 -1.933; C 1.917 0.045 0.688; O 3.025 0.082 0.955; C 0.604 -1.202 -1.356; O 0.975 -1.909 -2.184; C -1.821 -0.027 -0.914; O -2.778 -0.035 -1.533"}}, {"species": "CO", "name": "carbon monoxide", "formula": "CO", "smiles": "[C-]#[O+]", "spin": "singlet"}], "run_times": ["search over shapes, conformers and spins, with the learned potential OrbMol-v2, 3 runs (2 to 11 atoms): 11 to 77 s each on 4 vCPUs (AMD EPYC, Intel Xeon).", "PBE0-D3(BJ) relaxations and vibrations, in the DFT code (11 atoms): 749 s on 8 vCPUs (AMD EPYC).", "single points in four functionals, with PBE0's charges and bond orders, in the DFT code (11 atoms): 157 s on 8 vCPUs (AMD EPYC).", "PBE0-D3(BJ) relaxations and vibrations, in the DFT code, 2 runs (2 to 9 atoms): 6 to 913 s each on 4 vCPUs (AMD EPYC).", "single points in four functionals, with PBE0's charges and bond orders, in the DFT code, 2 runs (2 to 9 atoms): 9 to 248 s each on 4 vCPUs (AMD EPYC).", "PBE0 single points without and with spin–orbit coupling, in the DFT code, 3 runs (2 to 11 atoms): 3 to 14 s each on 4 vCPUs (AMD EPYC).", "CCSD(T) in a triple-zeta basis, and MP2 in a quadruple-zeta one, in the DFT code, 2 runs (9 to 11 atoms): 107 to 331 s each on 16 vCPUs (AMD EPYC).", "CCSD(T) in a triple-zeta basis, and MP2 in a quadruple-zeta one, in the DFT code (2 atoms): 3 s on 4 vCPUs (AMD EPYC).", "PBE0-D3(BJ) single points of the two unrelaxed fragments, in the DFT code (9 atoms): 29 s on 4 vCPUs (AMD EPYC)."]}